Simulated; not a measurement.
{"title": "CF₄ breaking its C–F bond, on bare GaP(110)", "sort": "an etchant's dissociation", "process": "chemical etching, by neutral molecules or atoms in a vacuum, with no ions, light or solvent", "equation": "the surface + CF₄(g) → CF₃ (near the surface, with no covalent bond to it) + F (on 1 Ga)", "notation": "A star marks an atom that is bound to the rest of the solid, a dot a dangling bond, and (g) one molecule or atom in the gas.", "surface": "bare GaP(110).", "molecules": ["CF₄, carbon tetrafluoride"], "series": [{"series": "A molecule breaks one of its bonds on a bare surface (the surface: bare GaP(110))", "what_changes": "the etchant", "here": "CF₄"}, {"series": "A molecule breaks one of its bonds on a bare surface (the etchant: CF₄)", "what_changes": "the surface and its site", "here": "bare GaP(110)"}], "method": {"slab": "The slab was cut from the bulk crystal, with 5 atomic layers and a bare, relaxed back. The lowest 2 are held. For this record DFT relaxed all but the 24 held atoms of the slab's 60 (Ga₃₀P₃₀), in a periodic cell of 11.53 by 10.87 Å at 90° (1.25 nm²) that is 25 Å high.", "dft": "Plane-wave PAW DFT, with a cutoff of 570 eV (around which the plane waves fade out), a 2×2 mesh of k-points shifted from Γ by 0.5 and 0.5 of a step, Gaussian smearing of 0.01 eV and a dipole correction. Each gas is one molecule in a box, at the same cutoff. Structures were converged on r²SCAN+rVV10's own forces, to 0.03 eV/Å unless a doubt says otherwise, by our optimiser, in which a learned potential only chooses the next point. Each energy is then a single point with a search for lower electronic states, magnetic ones included. The values in HSE06-D3(BJ), rev-vdW-DF2 and RPBE are such single points on r²SCAN+rVV10's structures, and not those methods' own minima or saddles. RPBE has no dispersion term, so can put a state that dispersion binds, as it does a large adsorbed molecule, far too high.", "search": "Paths were searched with the potential PET-MAD (PET-MAD-S 1.6, learned from r²SCAN without spin), with D3(BJ) added. From 4 choices of reacting atoms it relaxed 114 poses with the bonds half made, tried to climb from 20 of them to saddles, and drove the bonds from 10 other starts, and found 23 paths, repeats included. The choices were of these sorts: with only F drawn to Ga; with F drawn to Ga and C to P; with F drawn to Ga and C to Ga. 6 of the lowest paths were then tried in DFT. The record gives one that runs downhill from the gas if there is one, and otherwise the lowest, preferring those without side reactions. Each saddle has a negative curvature in DFT, and was followed down on both sides. A lower path, or another reaction altogether, may exist. Any barrier between the gas and the path's start wasn't searched for in DFT. Beside those counts, a second search from 35 new starts, with another learned potential, offered DFT two further paths. The path that is given came from it. The lowest product was sought from poses of the whole gas, and then by 427 relaxations in another learned potential, with the fragments set down at random sites or as in like cases' products. DFT relaxed 2 of the forms that those searches gave. The times that are listed leave out those searches' runs on the potentials.", "zero_point_terms": "They are harmonic, from the vibrations of 9 atoms at and around the reacting bonds, with all the others held.", "warnings": "The optimiser's points go through the program's interface for dynamics, which can warn of a trajectory's energy whenever the search jumps to an unrelated structure. A real change of electronic state at a given structure shows against its single point, and is then listed as a doubt."}, "known_errors": ["This sort of step hasn't been checked against measurements. Where 17 saddles from the same search were set against experiments, mostly for small molecules on silicon and metals, r²SCAN+rVV10's energy from the gas was off by 0.38 eV on average (70% of their mean size), and too low in 16.", "In a random 44 steps with a whole barrier, a harder search from another seed moved that by a mean 0.04 eV (3%), and lowered no highest saddle by over 0.05 eV, but in two it found only a barrier 0.3 or 0.5 eV (5 or 48%) higher. Of eight with a partial or stray path, it lowered one by 1.05 eV (75% of those barriers' mean). Of 11 with no barrier, it gave a saddle in one. ", "Energies are electronic ones, extrapolated to no smearing, with no zero-point, thermal or entropy terms and no spin–orbit coupling. They hold for this slab and coverage, and the slab's size wasn't varied for this case.", "The usual search tries only some starts, at nearby pairs of sites, so for a dissociation it can miss a much easier route, such as an attack from another side or by a farther atom."], "doubts": ["Some of these results are doubtful; see the notes after them."], "reacting_bonds": {"mechanism_searched": "One C–F bond parts. The halves were drawn towards open atoms of the surface, but are free to end anywhere, or to part further.", "site_and_mechanism": "with only F drawn to Ga", "bonds_to_break": ["F62–C61"], "pairs_that_the_search_drew_together": ["Ga49–F62"]}, "outcome": "One saddle was found on the path. The lowest product found with no other bond of the gas parted is CF₃ (on 1 P) + F (on 1 Ga).", "values": [{"quantity": "barrier", "definition": "The energy of the saddle less that of the path's start.", "eV": {"r²SCAN+rVV10": 2.03, "HSE06-D3(BJ)": 2.45, "rev-vdW-DF2": 1.93, "RPBE": 1.97}, "agreement": "The slab's 3 methods with dispersion span 0.52 eV, or 26% of r²SCAN+rVV10's value.", "zero_point_term_to_add_eV": {"r²SCAN+rVV10": -0.09}}, {"quantity": "saddle's energy from the gas", "definition": "The energy of the saddle less that of the reactants apart. It's negative where the saddle lies below the gas's level.", "eV": {"r²SCAN+rVV10": 1.8, "HSE06-D3(BJ)": 2.27, "rev-vdW-DF2": 1.77, "RPBE": 2.14}, "agreement": "The slab's 3 methods with dispersion agree on the sign, and span 0.50 eV, or 28% of r²SCAN+rVV10's value. RPBE, without dispersion, has the same sign as r²SCAN+rVV10.", "zero_point_term_to_add_eV": {"r²SCAN+rVV10": -0.08}}, {"quantity": "reverse barrier", "definition": "The energy of the saddle less that of the path's end.", "eV": {"r²SCAN+rVV10": 0.25, "HSE06-D3(BJ)": 0.38, "rev-vdW-DF2": 0.02, "RPBE": -0.01}, "agreement": "The slab's 3 methods with dispersion span 0.36 eV, or 144% of r²SCAN+rVV10's value.", "zero_point_term_to_add_eV": {"r²SCAN+rVV10": -0.01}}, {"quantity": "largest rise", "definition": "Each method's own largest rise from one state to a later one, between the reactants and the products, among the states that it calculated. In r²SCAN+rVV10 it's from the path's start to the saddle.", "eV": {"r²SCAN+rVV10": 2.03, "HSE06-D3(BJ)": 2.45, "rev-vdW-DF2": 1.93, "RPBE": 2.15}, "agreement": "The slab's 3 methods with dispersion span 0.52 eV, or 26% of r²SCAN+rVV10's value.", "zero_point_term_to_add_eV": {"r²SCAN+rVV10": -0.09}}, {"quantity": "adsorption energy", "definition": "The energy of the path's start less that of the reactants apart. It's negative where the gas binds, before it reacts. Only places near the reacting sites were searched.", "eV": {"r²SCAN+rVV10": -0.24, "HSE06-D3(BJ)": -0.18, "rev-vdW-DF2": -0.16, "RPBE": 0.17}, "agreement": "The slab's 3 methods with dispersion agree on the sign, and span 0.08 eV, or 33% of r²SCAN+rVV10's value. RPBE, without dispersion, has the opposite sign to r²SCAN+rVV10.", "zero_point_term_to_add_eV": {"r²SCAN+rVV10": 0.01}}, {"quantity": "reaction energy", "definition": "The energy of the path's end less that of the reactants apart. It's negative where the step releases energy. The product is the minimum in which this path ends, and may not be the lowest.", "eV": {"r²SCAN+rVV10": 1.54, "HSE06-D3(BJ)": 1.89, "rev-vdW-DF2": 1.75, "RPBE": 2.15}, "agreement": "The slab's 3 methods with dispersion agree on the sign, and span 0.35 eV, or 23% of r²SCAN+rVV10's value. RPBE, without dispersion, has the same sign as r²SCAN+rVV10.", "zero_point_term_to_add_eV": {"r²SCAN+rVV10": -0.07}}, {"quantity": "reaction energy to the lowest product found", "definition": "The energy of the same bond's splitting, to the lowest product of a separate search over sites and conformers, which a learned potential proposed and DFT relaxed. No path to that product was calculated. This case's series take this value. In it C61 is bonded to F63, F65, F64 and P55; F62 is bonded to Ga49.", "eV": {"r²SCAN+rVV10": -1.16, "HSE06-D3(BJ)": -0.99, "rev-vdW-DF2": -1.08, "RPBE": -0.47}, "agreement": "The slab's 3 methods with dispersion agree on the sign, and span 0.17 eV, or 15% of r²SCAN+rVV10's value. RPBE, without dispersion, has the same sign as r²SCAN+rVV10."}], "rate_constants": {"about": "log₁₀ of rates in s⁻¹ over one saddle at one site, by harmonic transition-state theory. Each takes its method's energies, and r²SCAN+rVV10's quantum vibrations of the atoms that the zero-point terms cover, with those under 50 cm⁻¹ raised to that. The spread is that of the methods with dispersion. It isn't the whole error, since tunnelling, other paths, anharmonic motion and the other atoms' entropy are left out. None is given where a barrier is too low for the theory, or from a molecule that the method binds by under 3kT. They haven't been checked against measurements, and aren't rates of growth or etching.", "tables": [{"of": "From the gas over the saddle. It's for a free site and an ideal gas at 1 Torr, and holds while adsorbed molecules mostly desorb again. None is given where they would mostly fill the site.", "rates": [{"celsius": 25, "log10_per_second": {"r²SCAN+rVV10": -26.6, "HSE06-D3(BJ)": -34.6, "rev-vdW-DF2": -26.1, "RPBE": -32.4}, "spread_in_decades": 8.5}, {"celsius": 250, "log10_per_second": {"r²SCAN+rVV10": -13.4, "HSE06-D3(BJ)": -18.0, "rev-vdW-DF2": -13.1, "RPBE": -16.7}, "spread_in_decades": 4.9}, {"celsius": 600, "log10_per_second": {"r²SCAN+rVV10": -6.1, "HSE06-D3(BJ)": -8.9, "rev-vdW-DF2": -6.0, "RPBE": -8.1}, "spread_in_decades": 2.9}]}, {"of": "From the path's start over the saddle. The molecule can desorb instead, so this doesn't rank gases by how readily they react.", "rates": [{"celsius": 25, "log10_per_second": {"r²SCAN+rVV10": -20.0, "HSE06-D3(BJ)": -27.1, "rev-vdW-DF2": -18.2, "RPBE": null}, "spread_in_decades": 8.9}, {"celsius": 250, "log10_per_second": {"r²SCAN+rVV10": -5.6, "HSE06-D3(BJ)": -9.6, "rev-vdW-DF2": -4.6, "RPBE": null}, "spread_in_decades": 5.0}]}, {"of": "Backwards from the path's end over the saddle.", "rates": [{"celsius": 25, "log10_per_second": {"r²SCAN+rVV10": 8.1, "HSE06-D3(BJ)": 5.9, "rev-vdW-DF2": null, "RPBE": null}}, {"celsius": 250, "log10_per_second": {"r²SCAN+rVV10": 9.9, "HSE06-D3(BJ)": 8.7, "rev-vdW-DF2": null, "RPBE": null}}, {"celsius": 600, "log10_per_second": {"r²SCAN+rVV10": 10.9, "HSE06-D3(BJ)": 10.2, "rev-vdW-DF2": null, "RPBE": null}}]}]}, "notes": ["HSE06-D3(BJ)'s values are less sure, since the program warned of the path's end (changed order).", "RPBE's values are less sure, since the program warned of the path's end (changed order)."], "states": {"about": "All of these are r²SCAN+rVV10's, unless a key names another method. An atom's number is its place in the cell, and a bonded neighbour is any atom within about 1.3 times the sum of the covalent radii, which at a saddle can be a mere contact. Energies count from the surface before the step, with any arriving gas far away. An imaginary wavenumber is from DFT's curvature along a direction that the optimiser's model gave, so its size is a lower limit. Stiff vibrations are the harmonic ones above 1300 cm⁻¹, of the atoms around the reacting bonds alone. Atoms' moments are Hirshfeld's. A slab's gap and edges are those of the whole thin slab at its k-points, surface states and underside included, so they aren't the material's own. Those points omit Γ, so they can overstate even the slab's gap, and serve only to compare states. Where a molecule has no bound empty level, its LUMO is a state of its box. The dipole is the whole cell's, and is positive where its positive end is on top.", "in_order": [{"state": "the surface before the step", "is": "a minimum", "bonded_neighbours_Å": {"Ga49": "P59 2.31, P55 2.31, P43 2.32"}, "bader_charges_e": {"Ga49": 0.84}, "gap_eV": {"r²SCAN+rVV10": 1.84, "HSE06-D3(BJ)": 2.26}, "band_edges_from_the_vacuum_eV": {"r²SCAN+rVV10": {"highest_filled": -5.87, "lowest_empty": -4.03}, "HSE06-D3(BJ)": {"highest_filled": -6.09, "lowest_empty": -3.83}}, "dipole_e_Å": 0.0}, {"state": "the arriving gas", "is": "a molecule of CF₄", "lengths_Å": {"F62–C61": 1.32}, "bonded_neighbours_Å": {"C61": "F63 1.32, F62 1.32, F65 1.32, F64 1.32", "F62": "C61 1.32"}, "bader_charges_e": {"C61": 2.66, "F62": -0.66}, "homo_lumo_gap_eV": {"r²SCAN+rVV10": 10.81, "HSE06-D3(BJ)": 11.9}}, {"state": "the path's start", "is": "a minimum", "energy_eV": -0.24, "lengths_Å": {"F62–C61": 1.34, "Ga49–F62": 2.71}, "bonded_neighbours_Å": {"Ga49": "P55 2.31, P59 2.32, P43 2.32", "C61": "F63 1.32, F65 1.32, F64 1.32, F62 1.34", "F62": "C61 1.34"}, "bader_charges_e": {"Ga49": 0.87, "C61": 2.66, "F62": -0.69, "sum over the atoms from the gas": -0.04}, "gap_eV": {"r²SCAN+rVV10": 1.84, "HSE06-D3(BJ)": 2.26}, "dipole_e_Å": 0.1}, {"state": "the saddle", "is": "a saddle", "energy_eV": 1.8, "lengths_Å": {"F62–C61": 2.2, "Ga49–F62": 1.83}, "imaginary_wavenumber_per_cm": 181, "stiff_vibrations_per_cm": [1309], "bonded_neighbours_Å": {"Ga49": "F62 1.83, P59 2.33, P43 2.36, P55 2.38", "C61": "F63 1.30, F65 1.30, F64 1.31", "F62": "Ga49 1.83"}, "bader_charges_e": {"Ga49": 1.17, "C61": 2.18, "F62": -0.71, "sum over the atoms from the gas": -0.52}, "moments_muB": {"cell": 0.0, "C61": 0.42, "P55": -0.36}, "gap_eV": {"r²SCAN+rVV10": 0.17, "HSE06-D3(BJ)": 0.42}, "dipole_e_Å": 0.07}, {"state": "the path's end", "is": "a minimum", "energy_eV": 1.54, "lengths_Å": {"F62–C61": 2.88, "Ga49–F62": 1.78}, "bonded_neighbours_Å": {"Ga49": "F62 1.78, P59 2.32, P43 2.37, P55 2.42", "C61": "F63 1.31, F65 1.31, F64 1.36", "F62": "Ga49 1.78"}, "bader_charges_e": {"Ga49": 1.23, "C61": 1.99, "F62": -0.75, "sum over the atoms from the gas": -0.79}, "moments_muB": {"cell": -2.0, "P55": -0.65, "C61": -0.63, "F65": -0.11}, "gap_eV": {"r²SCAN+rVV10": 0.7, "HSE06-D3(BJ)": 1.14}, "dipole_e_Å": -0.13}]}, "structures": {"about": "Positions in Å of the reacting groups and the atoms that hold them, with the vacuum along +z. The minima and saddles are r²SCAN+rVV10's. The slab is periodic in its plane, so two bonded atoms may be printed a cell apart.", "the path's start": "P43 3.85 -1.38 11.97; Ga49 3.85 0.37 13.49; P55 5.77 1.52 14.08; P59 1.92 1.51 14.09; C61 4.68 -1.23 16.76; F62 3.97 -1.29 15.62; F63 4.40 -2.29 17.49; F64 5.97 -1.21 16.47; F65 4.34 -0.13 17.41", "the saddle": "P43 3.84 -1.36 11.96; Ga49 3.72 0.11 13.80; P55 5.74 1.36 13.88; P59 1.90 1.53 14.12; C61 5.45 -1.04 16.72; F62 3.85 -1.05 15.21; F63 5.11 -2.13 17.35; F64 6.64 -1.12 16.19; F65 5.29 0.04 17.45", "the path's end": "P43 3.84 -1.35 11.97; Ga49 3.64 0.04 13.89; P55 5.73 1.25 13.75; P59 1.89 1.54 14.13; C61 6.50 -1.35 16.24; F62 3.80 -1.06 15.28; F63 6.64 -2.34 17.09; F64 7.67 -1.16 15.57; F65 6.16 -0.24 16.84"}, "notes_on_the_results": {"doubts": ["The total spin changes between the saddle and the path's end. The crossing between the spin states wasn't calculated, and may lie higher or slow the step.", "The program warned of the electronic state or energy of the path's end (changed order)."]}, "run_times": ["search for the step's paths with the learned potential PET-MAD and D3(BJ) (65 atoms): 689 s on 16 vCPUs (Intel Xeon).", "starts for a second search with the learned potential PET-MAD and D3(BJ) (65 atoms): 113 s on 8 vCPUs (Intel Xeon).", "searches for saddles and their ends with a learned potential, and not DFT (65 atoms): 112 s on one shared H100.", "single points on a second search's paths with the learned potential PET-MAD and D3(BJ) (65 atoms): 28 s on 4 vCPUs (AMD EPYC).", "r²SCAN+rVV10 relaxation, with the learned potential PET-MAD choosing the steps, 6 runs (60 to 65 atoms): 58 to 249 s each on 16 vCPUs (AMD EPYC, AMD EPYC 9755, Intel Xeon).", "r²SCAN+rVV10 single point, with a search for lower electronic states, 12 runs (60 to 65 atoms): 89 to 597 s each on 16 vCPUs (AMD EPYC, AMD EPYC 9755, Intel Xeon).", "r²SCAN+rVV10 relaxation of a molecule in the DFT code, with the learned potential PET-MAD choosing the steps (5 atoms): 15 s on 8 vCPUs (AMD EPYC).", "r²SCAN+rVV10 single point of a molecule in the DFT code, with a search for lower electronic states (5 atoms): 16 s on 8 vCPUs (AMD EPYC).", "r²SCAN+rVV10 search for saddles and their ends in the DFT code, with the learned potential PET-MAD choosing the steps, 2 runs (65 atoms): 2,433 to 17,086 s each on 16 vCPUs (Intel Xeon).", "rev-vdW-DF2 single point, with a search for lower electronic states, 2 runs (60 to 65 atoms): 98 to 171 s each on 16 vCPUs (AMD EPYC 9755, Intel Xeon).", "RPBE single point, with a search for lower electronic states, 2 runs (60 to 65 atoms): 47 to 81 s each on 16 vCPUs (AMD EPYC, Intel Xeon 6975P-C).", "HSE06-D3(BJ) single point, with a search for lower electronic states, 2 runs (60 to 65 atoms): 18 s each on one H100.", "ωB97M-V single point, with a search for lower electronic states (65 atoms): 50 s on one H100.", "rev-vdW-DF2 single point of a molecule in the DFT code, with a search for lower electronic states (5 atoms): 10 s on 8 vCPUs (AMD EPYC).", "RPBE single point of a molecule in the DFT code, with a search for lower electronic states (5 atoms): 5 s on 8 vCPUs (AMD EPYC).", "HSE06-D3(BJ) single point of a molecule in the DFT code, with a search for lower electronic states (5 atoms): 13 s on 8 vCPUs (AMD EPYC).", "rev-vdW-DF2 single points on 3 structures in the DFT code, with a search for lower electronic states (65 atoms): 552 s on 16 vCPUs (Intel Xeon).", "RPBE single points on 3 structures in the DFT code, with a search for lower electronic states (65 atoms): 422 s on 16 vCPUs (Intel Xeon).", "HSE06-D3(BJ) single points on 3 structures in the DFT code, with a search for lower electronic states (65 atoms): 65 s on one H100.", "r²SCAN+rVV10 force constants by finite differences in the DFT code, 4 runs (60 to 65 atoms): 327 to 4,730 s each on 16 vCPUs (Intel Xeon).", "r²SCAN+rVV10 force constants by finite differences in the DFT code (5 atoms): 65 s on 8 vCPUs (AMD EPYC)."]}